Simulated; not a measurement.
{"formula": "AgTa(PO4)2", "space_group": "C2/m", "property": "elastic stiffness", "method": {"name": "r²SCAN, from the stresses under strains of about 1% with the atoms relaxed, at 0 K", "program": "dft", "known_error": "In our tests of r²SCAN on semiconductors and insulators without moments, the bulk modulus was typically 6% from the measured one (167 crystals), and the shear modulus 4%, mostly too high (57)."}, "notes": ["The constants are the independent ones, in Voigt's notation, with x along a and y in the plane of a and b.", "The values leave out spin–orbit coupling.", "The remaining notes are on the crystal's structure and ground state.", "r²SCAN puts Cu's and Ag's filled d levels too high, so such a compound's gap is typically 0.8 to 1.5 eV too narrow, and can close.", "With spin–orbit coupling a gap in r²SCAN is usually too narrow, so it needn't be nearer the real one than the gap without."], "structure": {"cell": {"a": 8.653, "b": 5.262, "c": 8.106, "beta": 99.32}, "sites": [["Ag", "2a", 0, 0, 0], ["Ta", "2c", 0, 0, 0.5], ["P", "4i", 0.3159, 0, 0.2907], ["O", "4i", 0.1984, 0, 0.417], ["O", "4i", 0.239, 0, 0.1135], ["O", "8j", 0.0778, 0.2643, 0.6653]], "relaxed_in": "r²SCAN", "starting_structure": "a calculated one from the Alexandria database"}, "values": {"bulk_modulus_GPa": null, "shear_modulus_GPa": null, "young_modulus_GPa": null, "poisson_ratio": null, "elastically_stable": false, "elastic_constants_GPa": {"C11": 104, "C12": 54.1, "C13": 26.7, "C22": 170, "C23": 26.7, "C33": 41.0, "C44": 2.9, "C55": 48.8, "C66": 26.5, "C15": 43.9, "C25": 25.0, "C35": 35.5, "C46": 23.6}, "density_g_per_cm3": 4.37}, "ground_state": {"method": "r²SCAN", "program": "dft", "energy_above_hull_meV_per_atom": 13, "magnetic_order": "none"}, "notes_on_the_results": {"notes": ["The crystal is mechanically unstable, and has no moduli: a strain in the proportions ε₄ = 1, ε₆ = −0.6 lowers its energy."]}, "run_times": {"this_property": ["r²SCAN relaxation in a fixed cell for the elastic constants, 9 runs (12 atoms, 108 k-points): from 9 s (2 steps) to 23 s (8 steps) on 16 vCPUs (AMD EPYC), summing to 2.4 min."]}}